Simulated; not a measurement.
{"material": "amorphous Sn₄₂Ga₂₉In₁₅Zn₁₄ oxide", "nominal_atomic_percent": {"Ga": 10.98, "In": 5.68, "O": 62.12, "Sn": 15.91, "Zn": 5.3}, "how_its_cells_were_made": "The learned potential PET-MAD-S 1.6 cooled 6 melts of about 100 atoms (starting temperature 3300 to 3700 K) at 73 to 81 K/ps, with its pressure corrected to DFT's, to 45% of their starting temperature, and then to 300 K in a few ps. VASP, in r²SCAN+rVV10 without spin, then relaxed each glass's atoms and volume at 0 K. Springs kept the hot anions from pairing. So fast a quench leaves more disorder than a real glass has, and the composition may really crystallise or unmix.", "cell": "Number 4 of 6. One cell's values scatter about the glass's.", "atoms_in_the_cell": {"Ga": 11, "In": 5, "O": 61, "Sn": 16, "Zn": 5}, "structure": {"method": "A learned potential's quench, last relaxed in r²SCAN+rVV10 by our DFT code.", "cubic_cell_side_angstrom": 10.701, "positions_angstrom": {"Ga": [[8.11, 7.19, 4.1], [2.61, 3.12, 9.85], [4.43, 4.58, 7.8], [2.77, 8.36, 7.81], [5.99, 7.51, 8.32], [6.57, 1.9, 6.6], [1.67, 3.0, 2.07], [6.39, 6.3, 1.18], [0.55, 5.63, 5.31], [5.99, 0.47, 0.05], [2.57, 8.24, 4.83]], "In": [[9.76, 2.39, 5.25], [0.17, 10.27, 2.75], [1.84, 2.78, 6.87], [8.89, 2.27, 2.15], [8.17, 10.21, 8.4]], "O": [[7.26, 4.82, 0.24], [3.82, 7.75, 3.38], [6.78, 2.8, 2.47], [7.46, 5.67, 5.2], [5.9, 3.19, 5.25], [5.05, 0.67, 6.69], [3.49, 10.6, 1.87], [7.04, 0.57, 5.21], [2.32, 10.11, 8.51], [6.38, 10.67, 1.87], [4.88, 4.93, 3.53], [4.21, 7.61, 8.71], [1.0, 9.3, 0.86], [7.36, 10.01, 10.29], [1.86, 7.49, 9.32], [8.17, 3.05, 6.42], [1.89, 6.55, 4.44], [6.63, 7.11, 10.01], [9.8, 6.94, 5.05], [0.38, 5.99, 7.16], [5.72, 2.28, 10.64], [10.21, 8.63, 8.78], [9.54, 0.27, 1.24], [3.82, 8.64, 6.19], [1.76, 9.73, 4.08], [10.0, 0.55, 8.87], [3.4, 4.89, 9.31], [5.72, 5.94, 7.37], [0.04, 3.02, 1.24], [9.35, 9.62, 6.59], [6.48, 8.11, 1.79], [4.35, 2.09, 3.16], [2.96, 1.87, 5.32], [6.53, 9.08, 7.58], [8.29, 6.76, 7.82], [8.56, 4.39, 8.68], [4.75, 10.18, 4.06], [7.51, 5.99, 2.71], [1.39, 1.38, 2.89], [1.77, 1.22, 10.53], [0.51, 3.84, 5.6], [3.36, 2.49, 8.3], [1.22, 8.55, 6.61], [8.62, 2.29, 0.0], [1.94, 6.39, 1.12], [10.34, 5.86, 10.08], [4.6, 5.86, 1.13], [7.06, 8.56, 4.81], [9.49, 0.85, 3.88], [7.21, 1.36, 8.34], [2.33, 4.18, 3.36], [3.31, 4.41, 6.34], [6.02, 3.56, 7.96], [9.07, 7.77, 0.48], [4.45, 10.7, 9.93], [9.07, 8.87, 3.08], [8.96, 3.65, 3.72], [3.05, 3.36, 0.89], [0.83, 3.14, 9.06], [3.81, 8.46, 0.55], [0.5, 1.21, 6.45]], "Sn": [[0.47, 10.29, 7.56], [3.96, 3.51, 4.64], [3.02, 0.62, 3.75], [7.01, 4.31, 3.8], [8.1, 9.37, 1.35], [10.53, 1.73, 10.37], [5.66, 9.65, 5.82], [7.45, 4.89, 7.0], [3.41, 6.65, 10.36], [0.33, 7.69, 10.57], [7.22, 3.07, 9.59], [8.4, 6.17, 9.88], [2.7, 10.14, 0.05], [9.95, 7.64, 6.99], [4.81, 9.1, 2.25], [3.15, 5.95, 2.73]], "Zn": [[6.14, 1.18, 3.54], [8.52, 10.04, 4.74], [4.91, 3.06, 1.52], [4.03, 0.69, 8.22], [10.7, 4.75, 8.54]]}}, "density": {"method": "The volume that VASP's r²SCAN+rVV10 gave after the learned potential's quench.", "known_error": "It was 4% from the measured density (root mean square) in 45 oxide glasses and dense films.", "g_per_cm3": 6.16}, "thermal_conductivity": {"method": "Calculated by the harmonic theory of Allen and Feldman, in r²SCAN+rVV10 without spin, by our plane-wave PAW DFT code. That relaxed the cell's atoms again at its volume, to 0.003 eV/Å, and found its force constants by perturbation theory, at 500 eV and Γ. They were interpolated to 4×4×4 wavevectors, with the long-ranged forces of the Born charges. A mode's diffusivity sums its couplings to the others by the heat flux, and we gave that sum's delta function a Gaussian's standard deviation of 1.1 meV, which is four spacings of the lower half of the modes. The modes have Bose–Einstein statistics, and the structure is frozen at every temperature. Anharmonicity, the long free paths of sound waves, any electrons' heat and a film's interfaces are left out.", "known_error": "It usually reads low, and it failed its check on films. For about 55 bulk oxide glasses at room temperature, it gave a median 0.8 of the measured value, and 0.65 to 1.1 for eight in ten. About a quarter of those were measured as diffusivities, which we multiplied by our own heat capacities. For 19 oxide and nitride films the median was 0.8 too, but that range was 0.5 to 1.6, and it predicted the changes between one laboratory's films no better than assuming none. In–Zn and In–Ga–Zn oxides read 0.45 to 0.75, and no oxide of Hf or Zr could be checked. Other temperatures are nearly unchecked, and the cold values can be much lower still, as Si₃N₄'s was at 100 K.", "at_300_k_w_per_m_k": 0.798, "along_x_y_and_z_at_300_k_w_per_m_k": [0.776, 0.79, 0.829], "by_temperature_w_per_m_k": {"100 K": 0.43, "150 K": 0.575, "200 K": 0.676, "250 K": 0.748, "300 K": 0.798, "400 K": 0.861, "500 K": 0.895, "600 K": 0.916}}, "dielectric_response": {"method": "Perturbation theory in r²SCAN+rVV10 by our DFT code, on a shifted 2×2×2 mesh, with the ions' part from the harmonic modes at Γ. One soft mode can dominate that part in a cell.", "known_error": "These weren't themselves checked against measurements. In 356 oxide cells both constants were a median 2% above those of a method in VASP, whose static constant erred by about 25% against measured oxides. That one was 1.6 to 1.8 times too high for five of nine films with much La or Zr, and only 0.4 to 0.6 of the four highest measured constants, those of Nb₂O₅, SrTa₂O₆, LaLuO₃ and a bismuth borate.", "electronic_dielectric_constant": 4.03, "static_dielectric_constant": 14.1, "mean_born_charges_e": {"Ga": 3.09, "In": 3.28, "O": -2.05, "Sn": 4.01, "Zn": 2.18}}, "run_times": ["r²SCAN+rVV10 relaxation, perturbation theory with a field and Allen–Feldman sums in our DFT code (98 atoms): 1,037 s on 16 vCPUs (AMD EPYC)."]}